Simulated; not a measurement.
{"material": "amorphous Dy₀.₆Hf₀.₄O₁.₇ on SiGe₃", "family": "amorphous insulators on silicon, germanium and other cubic channels", "design": {"channel": "SiGe3", "host": "Dy", "guest": "Hf", "share": 0.4, "nitrogen": 0}, "what": "one periodic stack of amorphous Dy₀.₆Hf₀.₄O₁.₇ and SiGe₃(001), with two interfaces", "formula": "Dy26Hf17Ge64O89Si24", "method": "A stack is periodic, with two abrupt interfaces on SiGe₃(001), and has no native oxide, interlayer, hydrogen or fixed charge. The insulator has just enough extra anions to take the electrons of the faces' cut bonds. The channel is an unstrained, ordered cell of eight atoms, and not a random alloy. The insulator was melted and quenched between the faces by the learned potential PET-MAD, with every mass set to 25 u, under restraints that keep the channel whole, its back bonds free of anions, the anions apart and the film unpolarised. Then r²SCAN relaxed it for up to about eight steps at one k-point, with the channel's inner planes held, and lined up the two sides by the potentials at their atoms. The insulator's edges are medians over 6 cells of the glass alone, which PET-MAD quenched and r²SCAN relaxed. They are from PBE0 with 1/ε∞ of exact exchange, in one snapshot of PET-MAD's zero-point and 300 K vibrations. The channel's edges are HSE06's at r²SCAN's lattice, with the valence edge raised as spin–orbit coupling raises r²SCAN's. The code is our DFT code, but for the channel's lattice and spin–orbit shift and the glass's ε∞, which are VASP's.", "check_against_measurements": {"summary": "This method failed its check, against internal photoemission from one group on 12 channels and photoemission from seven groups on silicon. Between channels, a change in the insulator's conduction edge over the channel's valence edge was 0.68 eV off (root mean square), where 0.5 was allowed and predicting no change gives 0.70. A change of insulator was 0.69 eV off for electrons, against 0.64, and 0.87 for holes, against 0.92. Without silica, both were about twice as far off as predicting no change. Against internal photoemission, the conduction edges of insulators other than silica lay 0.5 eV too low on silicon, on average, and 0.5 eV too high on germanium. Barriers for holes were 0.7 eV too high on average, and Al₂O₃'s and HfO₂'s on silicon 0.9 to 2.3 eV too high. Nine of the alloy channels weren't compared, SiGe among them. The channel's gap, which the barrier for electrons subtracts, is unchecked, as are the density, the permittivity and the bonds.", "properties": {}}, "known_limit": "Where our DFT code holds a lanthanide's 4f shell in the core, it uses pslibrary's PAW files with an added f projector. That projector was set by agreement with VASP, so a repeat in VASP isn't wholly independent.", "caveats": ["The potential feels no long-range field, and it sets where the ions near the interface end up, and so the interface's dipole. Melting eight pairs again in r²SCAN moved their mean barriers by up to 0.7 eV, and the standard errors leave that out.", "A stack has a gap if r²SCAN gives it over 0.3 eV at its one k-point. The others are averaged in, and the mean is unsound if they are the majority.", "The learned potential treated Dy as Y. DFT has Dy with its 4f shell in the core, so the edges leave out any 4f levels.", "By our own rule, a cell is partly crystallised if its cations' strongest Bragg peak is over half a perfect crystal's. Glassy ones have 0.15 to 0.4 of it, and some lie between.", "The hybrid's gaps of these glasses can miss those of real films by about 2 eV either way. Silica's is 9.9 eV against a measured 8.9 (Afanas'ev and Stesmans, 2000)."], "this_stack": {"electron_barrier_ev": 2.69, "hole_barrier_ev": 2.554, "r2scan_gap_at_one_k_point_ev": 1.201}, "mean_of_all_stacks": {"electron_barrier_ev": 2.362, "hole_barrier_ev": 2.882, "percent_with_a_gap": 70.0}, "partly_crystallised": false, "strongest_bragg_peak_of_the_cations": 0.337, "mean_atom_of_the_channel_faces": {"bonds_to_insulator_anions": 2.0, "bonds_to_insulator_cations": 0.0, "bonds_along_the_face": 0.0, "share_with_under_four_bonds": 0.0}, "largest_force_left_ev_angstrom": 0.056, "quench_ps": 13.8, "structure_from_learned_potential": {"lattice_angstrom": [[11.229, 0.0, 0.0], [0.0, 11.229, 0.0], [0.0, 0.0, 31.037]], "sites_fractional": [["Ge", 0.9919, 0.9756, 0.4542], ["Ge", 0.2689, 0.2804, 0.4483], ["Ge", 0.9963, 0.4923, 0.4512], ["Ge", 0.2799, 0.7648, 0.45], ["Ge", 0.4885, 0.9965, 0.453], ["Ge", 0.7797, 0.2703, 0.4567], ["Ge", 0.4953, 0.4882, 0.446], ["Ge", 0.7641, 0.777, 0.461], ["Ge", 0.3725, 0.127, 0.4063], ["Ge", 0.3806, 0.6249, 0.4028], ["Ge", 0.8798, 0.1217, 0.4101], ["Ge", 0.8671, 0.6309, 0.4111], ["Si", 0.1284, 0.3839, 0.4037], ["Si", 0.1294, 0.8724, 0.4074], ["Si", 0.6392, 0.3732, 0.4071], ["Si", 0.6331, 0.8847, 0.4101], ["Si", 0.2475, 0.9992, 0.3629], ["Si", 0.2511, 0.5039, 0.3604], ["Si", 0.7523, 0.004, 0.3637], ["Si", 0.7517, 0.5026, 0.3632], ["Ge", 0.0023, 0.2497, 0.3632], ["Ge", 0.0011, 0.749, 0.3639], ["Ge", 0.5063, 0.2521, 0.363], ["Ge", 0.5099, 0.7578, 0.3629], ["Ge", 0.1264, 0.1236, 0.3166], ["Ge", 0.3736, 0.3764, 0.3166], ["Ge", 0.1264, 0.6236, 0.3166], ["Ge", 0.3736, 0.8764, 0.3166], ["Ge", 0.6264, 0.1236, 0.3166], ["Ge", 0.8736, 0.3764, 0.3166], ["Ge", 0.6264, 0.6236, 0.3166], ["Ge", 0.8736, 0.8764, 0.3166], ["Ge", 0.0014, 0.9986, 0.2703], ["Ge", 0.2486, 0.2514, 0.2703], ["Ge", 0.0014, 0.4986, 0.2703], ["Ge", 0.2486, 0.7514, 0.2703], ["Ge", 0.5014, 0.9986, 0.2703], ["Ge", 0.7486, 0.2514, 0.2703], ["Ge", 0.5014, 0.4986, 0.2703], ["Ge", 0.7486, 0.7514, 0.2703], ["Ge", 0.3736, 0.1236, 0.2251], ["Ge", 0.3736, 0.6236, 0.2251], ["Ge", 0.8736, 0.1236, 0.2251], ["Ge", 0.8736, 0.6236, 0.2251], ["Si", 0.1264, 0.3764, 0.2251], ["Si", 0.1264, 0.8764, 0.2251], ["Si", 0.6264, 0.3764, 0.2251], ["Si", 0.6264, 0.8764, 0.2251], ["Si", 0.2486, 0.9986, 0.1809], ["Si", 0.2486, 0.4986, 0.1809], ["Si", 0.7486, 0.9986, 0.1809], ["Si", 0.7486, 0.4986, 0.1809], ["Ge", 0.0014, 0.2514, 0.1809], ["Ge", 0.0014, 0.7514, 0.1809], ["Ge", 0.5014, 0.2514, 0.1809], ["Ge", 0.5014, 0.7514, 0.1809], ["Ge", 0.1264, 0.1236, 0.1357], ["Ge", 0.3736, 0.3764, 0.1357], ["Ge", 0.1264, 0.6236, 0.1357], ["Ge", 0.3736, 0.8764, 0.1357], ["Ge", 0.6264, 0.1236, 0.1357], ["Ge", 0.8736, 0.3764, 0.1357], ["Ge", 0.6264, 0.6236, 0.1357], ["Ge", 0.8736, 0.8764, 0.1357], ["Ge", 0.9995, 0.0043, 0.0884], ["Ge", 0.249, 0.2494, 0.0887], ["Ge", 0.9999, 0.5049, 0.0885], ["Ge", 0.247, 0.7497, 0.089], ["Ge", 0.5041, 0.9977, 0.0862], ["Ge", 0.7441, 0.2537, 0.0878], ["Ge", 0.5009, 0.5066, 0.0885], ["Ge", 0.7499, 0.7452, 0.0873], ["Ge", 0.3717, 0.1249, 0.0406], ["Ge", 0.3661, 0.6212, 0.0419], ["Ge", 0.8624, 0.1202, 0.0417], ["Ge", 0.8793, 0.6263, 0.0386], ["Si", 0.1266, 0.3804, 0.0462], ["Si", 0.1322, 0.884, 0.0454], ["Si", 0.6334, 0.3946, 0.0427], ["Si", 0.6251, 0.8623, 0.0406], ["Si", 0.2583, 0.9848, 0.996], ["Si", 0.259, 0.4796, 0.9986], ["Si", 0.7662, 0.9658, 0.9984], ["Si", 0.7729, 0.4894, 0.9926], ["Ge", 0.9809, 0.2736, 0.003], ["Ge", 0.9947, 0.7845, 0.9972], ["Ge", 0.4781, 0.2931, 0.0025], ["Ge", 0.4628, 0.7672, 0.9932], ["O", 0.2455, 0.7251, 0.7473], ["O", 0.3197, 0.4456, 0.7668], ["O", 0.6576, 0.3073, 0.6794], ["Hf", 0.1236, 0.8785, 0.6117], ["O", 0.0175, 0.3447, 0.7908], ["Hf", 0.8391, 0.6153, 0.7698], ["O", 0.9464, 0.5513, 0.9084], ["O", 0.3101, 0.9677, 0.7823], ["Hf", 0.9327, 0.1605, 0.6214], ["O", 0.8874, 0.9673, 0.8627], ["Hf", 0.6283, 0.7965, 0.8039], ["O", 0.8942, 0.3804, 0.4746], ["O", 0.4541, 0.2257, 0.7625], ["O", 0.9932, 0.7115, 0.7724], ["O", 0.1499, 0.0952, 0.868], ["O", 0.2539, 0.9801, 0.5714], ["O", 0.3746, 0.9032, 0.9819], ["Hf", 0.8493, 0.3474, 0.8172], ["O", 0.7453, 0.734, 0.6301], ["Dy", 0.9429, 0.4215, 0.5484], ["Hf", 0.8849, 0.8181, 0.6669], ["Hf", 0.3909, 0.6472, 0.6243], ["Dy", 0.7361, 0.0744, 0.8299], ["Dy", 0.6131, 0.5603, 0.5551], ["O", 0.8066, 0.5494, 0.5641], ["O", 0.587, 0.1161, 0.8773], ["O", 0.0936, 0.4565, 0.7034], ["O", 0.8644, 0.6533, 0.7022], ["Dy", 0.2585, 0.7893, 0.8126], ["Dy", 0.4001, 0.6067, 0.7371], ["O", 0.7507, 0.1283, 0.6067], ["O", 0.8054, 0.4258, 0.7517], ["O", 0.387, 0.8756, 0.4687], ["O", 0.0708, 0.0581, 0.6126], ["O", 0.969, 0.236, 0.5642], ["Hf", 0.4575, 0.689, 0.8774], ["O", 0.6767, 0.277, 0.8179], ["O", 0.8725, 0.1656, 0.7806], ["O", 0.5635, 0.9691, 0.8057], ["O", 0.384, 0.3844, 0.4671], ["O", 0.9437, 0.2397, 0.8596], ["Dy", 0.2275, 0.2195, 0.9164], ["O", 0.8559, 0.5212, 0.8252], ["O", 0.3735, 0.8565, 0.865], ["O", 0.8724, 0.3837, 0.9771], ["O", 0.2845, 0.6183, 0.8591], ["O", 0.5504, 0.2565, 0.9511], ["Hf", 0.6645, 0.13, 0.665], ["Dy", 0.4012, 0.8776, 0.5457], ["O", 0.083, 0.8076, 0.8563], ["O", 0.0673, 0.0369, 0.4963], ["Hf", 0.0668, 0.1713, 0.8101], ["O", 0.521, 0.2053, 0.6274], ["O", 0.5423, 0.3518, 0.5556], ["Hf", 0.2891, 0.2726, 0.742], ["O", 0.4633, 0.7135, 0.7998], ["O", 0.9207, 0.8878, 0.6092], ["O", 0.5114, 0.0415, 0.5062], ["Dy", 0.1787, 0.4051, 0.6406], ["O", 0.2868, 0.5848, 0.671], ["O", 0.5441, 0.5584, 0.4917], ["Hf", 0.5358, 0.0866, 0.9351], ["Dy", 0.1026, 0.6458, 0.7105], ["O", 0.1121, 0.1835, 0.7384], ["Dy", 0.8601, 0.7456, 0.5646], ["O", 0.272, 0.2503, 0.5929], ["O", 0.855, 0.1631, 0.6846], ["O", 0.7131, 0.556, 0.9533], ["O", 0.521, 0.0121, 0.6749], ["O", 0.8886, 0.8695, 0.4773], ["O", 0.0561, 0.755, 0.6558], ["Dy", 0.2693, 0.4193, 0.8357], ["O", 0.467, 0.7092, 0.9409], ["O", 0.5101, 0.7359, 0.5813], ["O", 0.1939, 0.5504, 0.9614], ["Dy", 0.6253, 0.3194, 0.7501], ["Hf", 0.9454, 0.8541, 0.8144], ["Dy", 0.4756, 0.0392, 0.7426], ["Dy", 0.5757, 0.3413, 0.88], ["O", 0.3801, 0.3102, 0.8757], ["O", 0.7199, 0.7405, 0.5135], ["O", 0.3172, 0.1127, 0.7071], ["O", 0.5423, 0.5226, 0.6248], ["O", 0.0435, 0.9902, 0.7883], ["O", 0.2263, 0.2554, 0.5018], ["Hf", 0.1714, 0.6297, 0.5515], ["Dy", 0.141, 0.1336, 0.5493], ["O", 0.6188, 0.7629, 0.8667], ["O", 0.2316, 0.9315, 0.6601], ["O", 0.0401, 0.2508, 0.95], ["O", 0.6823, 0.0109, 0.9597], ["O", 0.3252, 0.5278, 0.5776], ["O", 0.1708, 0.0384, 0.9596], ["Dy", 0.1694, 0.9908, 0.7255], ["O", 0.5567, 0.5312, 0.8704], ["O", 0.2618, 0.706, 0.5018], ["O", 0.3468, 0.3707, 0.9798], ["O", 0.7256, 0.2174, 0.5045], ["Dy", 0.3583, 0.3621, 0.5436], ["O", 0.7482, 0.9451, 0.6804], ["Hf", 0.9556, 0.3721, 0.9085], ["O", 0.1273, 0.3948, 0.8859], ["Dy", 0.9693, 0.3183, 0.7193], ["O", 0.0634, 0.7829, 0.9456], ["O", 0.8835, 0.8971, 0.9789], ["O", 0.2361, 0.2364, 0.8058], ["Dy", 0.0479, 0.956, 0.9056], ["O", 0.5392, 0.4744, 0.7119], ["O", 0.0156, 0.2976, 0.6478], ["Dy", 0.3528, 0.0815, 0.6338], ["Hf", 0.8425, 0.0376, 0.7331], ["O", 0.372, 0.0828, 0.9158], ["O", 0.5027, 0.9885, 0.59], ["O", 0.6722, 0.6767, 0.7534], ["Dy", 0.5914, 0.8629, 0.6348], ["O", 0.8014, 0.7323, 0.8219], ["O", 0.0535, 0.7556, 0.5599], ["O", 0.5033, 0.7206, 0.6743], ["O", 0.0599, 0.5341, 0.5017], ["Dy", 0.6071, 0.1627, 0.557], ["Dy", 0.1197, 0.6304, 0.9045], ["Dy", 0.3856, 0.0392, 0.8449], ["O", 0.0882, 0.4987, 0.5857], ["O", 0.665, 0.1209, 0.7342], ["Dy", 0.6697, 0.608, 0.6828], ["O", 0.9727, 0.9374, 0.7069], ["Dy", 0.7556, 0.5947, 0.8831], ["Hf", 0.5028, 0.3692, 0.655], ["O", 0.3408, 0.3369, 0.6789], ["O", 0.7812, 0.3849, 0.8851], ["O", 0.7859, 0.9268, 0.7815], ["O", 0.2652, 0.7492, 0.5932]]}, "structure_after_r2scan": {"lattice_angstrom": [[11.229, 0.0, 0.0], [0.0, 11.229, 0.0], [0.0, 0.0, 31.037]], "sites_fractional": [["Ge", 0.9873, 0.9683, 0.4555], ["Ge", 0.2608, 0.2695, 0.4474], ["Ge", 0.9907, 0.4847, 0.4518], ["Ge", 0.2739, 0.7597, 0.45], ["Ge", 0.482, 0.9898, 0.4533], ["Ge", 0.7696, 0.2685, 0.4587], ["Ge", 0.4892, 0.48, 0.4491], ["Ge", 0.7598, 0.7738, 0.4596], ["Ge", 0.3686, 0.1205, 0.4061], ["Ge", 0.3789, 0.6205, 0.4047], ["Ge", 0.8741, 0.1186, 0.4128], ["Ge", 0.8659, 0.6265, 0.4115], ["Si", 0.1242, 0.3797, 0.4043], ["Si", 0.125, 0.8689, 0.408], ["Si", 0.6365, 0.374, 0.4084], ["Si", 0.6292, 0.8833, 0.4102], ["Si", 0.2443, 0.995, 0.3623], ["Si", 0.249, 0.5008, 0.3609], ["Si", 0.7502, 0.0026, 0.3637], ["Si", 0.7495, 0.5004, 0.363], ["Ge", 0.998, 0.246, 0.3635], ["Ge", 0.999, 0.7464, 0.3634], ["Ge", 0.5037, 0.2505, 0.3635], ["Ge", 0.507, 0.7544, 0.3631], ["Ge", 0.1264, 0.1236, 0.3166], ["Ge", 0.3736, 0.3764, 0.3166], ["Ge", 0.1264, 0.6236, 0.3166], ["Ge", 0.3736, 0.8764, 0.3166], ["Ge", 0.6264, 0.1236, 0.3166], ["Ge", 0.8736, 0.3764, 0.3166], ["Ge", 0.6264, 0.6236, 0.3166], ["Ge", 0.8736, 0.8764, 0.3166], ["Ge", 0.0014, 0.9986, 0.2703], ["Ge", 0.2486, 0.2514, 0.2703], ["Ge", 0.0014, 0.4986, 0.2703], ["Ge", 0.2486, 0.7514, 0.2703], ["Ge", 0.5014, 0.9986, 0.2703], ["Ge", 0.7486, 0.2514, 0.2703], ["Ge", 0.5014, 0.4986, 0.2703], ["Ge", 0.7486, 0.7514, 0.2703], ["Ge", 0.3736, 0.1236, 0.2251], ["Ge", 0.3736, 0.6236, 0.2251], ["Ge", 0.8736, 0.1236, 0.2251], ["Ge", 0.8736, 0.6236, 0.2251], ["Si", 0.1264, 0.3764, 0.2251], ["Si", 0.1264, 0.8764, 0.2251], ["Si", 0.6264, 0.3764, 0.2251], ["Si", 0.6264, 0.8764, 0.2251], ["Si", 0.2486, 0.9986, 0.1809], ["Si", 0.2486, 0.4986, 0.1809], ["Si", 0.7486, 0.9986, 0.1809], ["Si", 0.7486, 0.4986, 0.1809], ["Ge", 0.0014, 0.2514, 0.1809], ["Ge", 0.0014, 0.7514, 0.1809], ["Ge", 0.5014, 0.2514, 0.1809], ["Ge", 0.5014, 0.7514, 0.1809], ["Ge", 0.1264, 0.1236, 0.1357], ["Ge", 0.3736, 0.3764, 0.1357], ["Ge", 0.1264, 0.6236, 0.1357], ["Ge", 0.3736, 0.8764, 0.1357], ["Ge", 0.6264, 0.1236, 0.1357], ["Ge", 0.8736, 0.3764, 0.1357], ["Ge", 0.6264, 0.6236, 0.1357], ["Ge", 0.8736, 0.8764, 0.1357], ["Ge", 0.9989, 0.0044, 0.0886], ["Ge", 0.2487, 0.2492, 0.0886], ["Ge", 0.9996, 0.5045, 0.0887], ["Ge", 0.2463, 0.7503, 0.0892], ["Ge", 0.5012, 0.9986, 0.0863], ["Ge", 0.7441, 0.2535, 0.0879], ["Ge", 0.5011, 0.5062, 0.0886], ["Ge", 0.7494, 0.7447, 0.0874], ["Ge", 0.3693, 0.1242, 0.0389], ["Ge", 0.365, 0.6206, 0.0422], ["Ge", 0.8628, 0.1206, 0.0414], ["Ge", 0.8786, 0.6249, 0.0381], ["Si", 0.125, 0.3792, 0.0459], ["Si", 0.1299, 0.8835, 0.0452], ["Si", 0.6329, 0.3935, 0.0423], ["Si", 0.6213, 0.8623, 0.0417], ["Si", 0.2552, 0.9816, 0.995], ["Si", 0.2569, 0.4797, 0.999], ["Si", 0.7626, 0.9659, 0.0004], ["Si", 0.7729, 0.4868, 0.9922], ["Ge", 0.9808, 0.2727, 0.0022], ["Ge", 0.9924, 0.7844, 0.997], ["Ge", 0.4778, 0.2932, 0.002], ["Ge", 0.4618, 0.7645, 0.9933], ["O", 0.2413, 0.7164, 0.7457], ["O", 0.3198, 0.4496, 0.7653], ["O", 0.6567, 0.3001, 0.6735], ["Hf", 0.119, 0.8724, 0.6126], ["O", 0.0054, 0.3398, 0.7878], ["Hf", 0.8304, 0.6077, 0.7673], ["O", 0.9428, 0.5442, 0.9051], ["O", 0.3028, 0.9625, 0.7825], ["Hf", 0.9258, 0.1568, 0.6199], ["O", 0.8846, 0.959, 0.8611], ["Hf", 0.6226, 0.7918, 0.802], ["O", 0.8868, 0.3763, 0.476], ["O", 0.4428, 0.2342, 0.7557], ["O", 0.9874, 0.6993, 0.7707], ["O", 0.1543, 0.09, 0.865], ["O", 0.246, 0.9749, 0.5731], ["O", 0.3688, 0.8956, 0.9828], ["Hf", 0.8395, 0.3399, 0.8149], ["O", 0.7403, 0.7298, 0.6264], ["Dy", 0.9367, 0.4172, 0.5498], ["Hf", 0.8822, 0.8047, 0.6663], ["Hf", 0.3853, 0.6379, 0.624], ["Dy", 0.7289, 0.0677, 0.8269], ["Dy", 0.6148, 0.5811, 0.556], ["O", 0.8069, 0.5543, 0.5623], ["O", 0.5872, 0.1119, 0.8769], ["O", 0.1258, 0.4157, 0.7063], ["O", 0.8567, 0.639, 0.6997], ["Dy", 0.2554, 0.7807, 0.8111], ["Dy", 0.4053, 0.605, 0.7356], ["O", 0.7452, 0.1127, 0.6064], ["O", 0.7996, 0.4194, 0.7487], ["O", 0.3819, 0.8684, 0.4691], ["O", 0.0673, 0.0571, 0.6147], ["O", 0.9621, 0.2265, 0.5618], ["Hf", 0.4532, 0.6835, 0.877], ["O", 0.6666, 0.2723, 0.8149], ["O", 0.8641, 0.157, 0.7802], ["O", 0.5558, 0.9656, 0.8051], ["O", 0.3829, 0.3656, 0.4639], ["O", 0.9416, 0.2361, 0.8576], ["Dy", 0.224, 0.2123, 0.914], ["O", 0.8389, 0.5133, 0.8229], ["O", 0.3671, 0.8496, 0.8652], ["O", 0.872, 0.3817, 0.9771], ["O", 0.2809, 0.6125, 0.8587], ["O", 0.5473, 0.258, 0.95], ["Hf", 0.6595, 0.1168, 0.6658], ["Dy", 0.3899, 0.8706, 0.5459], ["O", 0.0797, 0.7997, 0.8546], ["O", 0.0655, 0.0247, 0.4978], ["Hf", 0.0602, 0.1676, 0.8062], ["O", 0.516, 0.178, 0.6296], ["O", 0.5254, 0.3325, 0.5723], ["Hf", 0.2731, 0.2854, 0.7351], ["O", 0.4567, 0.7095, 0.7993], ["O", 0.9223, 0.8803, 0.6099], ["O", 0.5036, 0.0331, 0.5069], ["Dy", 0.1797, 0.3932, 0.6354], ["O", 0.2783, 0.5801, 0.6703], ["O", 0.5109, 0.5193, 0.503], ["Hf", 0.5364, 0.0876, 0.9347], ["Dy", 0.1096, 0.6247, 0.7094], ["O", 0.0904, 0.1692, 0.7363], ["Dy", 0.8591, 0.7483, 0.5616], ["O", 0.2645, 0.2483, 0.5902], ["O", 0.8526, 0.1531, 0.6836], ["O", 0.7147, 0.552, 0.9525], ["O", 0.5118, 0.9971, 0.6775], ["O", 0.883, 0.8618, 0.4802], ["O", 0.0533, 0.7408, 0.6565], ["Dy", 0.2685, 0.4128, 0.8334], ["O", 0.4658, 0.7058, 0.9409], ["O", 0.5005, 0.7332, 0.5809], ["O", 0.1909, 0.5485, 0.9614], ["Dy", 0.6168, 0.3175, 0.7448], ["Hf", 0.9395, 0.8441, 0.8125], ["Dy", 0.4625, 0.0453, 0.7426], ["Dy", 0.5725, 0.3332, 0.8769], ["O", 0.3752, 0.2957, 0.8724], ["O", 0.7058, 0.7327, 0.511], ["O", 0.3007, 0.1138, 0.7056], ["O", 0.5443, 0.5251, 0.6219], ["O", 0.0348, 0.9816, 0.787], ["O", 0.223, 0.2494, 0.5016], ["Hf", 0.1646, 0.624, 0.5517], ["Dy", 0.1364, 0.13, 0.5495], ["O", 0.6136, 0.7563, 0.8649], ["O", 0.2268, 0.9214, 0.6608], ["O", 0.0382, 0.2476, 0.9492], ["O", 0.6798, 0.0135, 0.9618], ["O", 0.3132, 0.5153, 0.5797], ["O", 0.1682, 0.0312, 0.9577], ["Dy", 0.1626, 0.9828, 0.7255], ["O", 0.5504, 0.5243, 0.8706], ["O", 0.2559, 0.6995, 0.5018], ["O", 0.3486, 0.3741, 0.9807], ["O", 0.7047, 0.226, 0.5065], ["Dy", 0.3612, 0.3624, 0.5407], ["O", 0.7442, 0.9347, 0.6804], ["Hf", 0.9529, 0.3655, 0.9061], ["O", 0.1262, 0.3889, 0.8845], ["Dy", 0.9622, 0.3098, 0.7165], ["O", 0.0549, 0.7782, 0.9444], ["O", 0.8767, 0.8923, 0.9814], ["O", 0.2234, 0.2423, 0.799], ["Dy", 0.0478, 0.9487, 0.9014], ["O", 0.5358, 0.4693, 0.7073], ["O", 0.9982, 0.3049, 0.6438], ["Dy", 0.3433, 0.0731, 0.6346], ["Hf", 0.8421, 0.028, 0.7319], ["O", 0.372, 0.0767, 0.9172], ["O", 0.4946, 0.9774, 0.59], ["O", 0.6631, 0.6712, 0.7512], ["Dy", 0.584, 0.8549, 0.6357], ["O", 0.7951, 0.7259, 0.8197], ["O", 0.0499, 0.7521, 0.5588], ["O", 0.4965, 0.7117, 0.6734], ["O", 0.0544, 0.526, 0.5024], ["Dy", 0.5969, 0.1456, 0.56], ["Dy", 0.1161, 0.624, 0.9035], ["Dy", 0.3809, 0.03, 0.8456], ["O", 0.0779, 0.498, 0.5863], ["O", 0.6584, 0.1175, 0.7334], ["Dy", 0.6638, 0.5956, 0.6796], ["O", 0.9684, 0.9232, 0.7066], ["Dy", 0.7492, 0.5869, 0.8815], ["Hf", 0.506, 0.3543, 0.6437], ["O", 0.3469, 0.3311, 0.6713], ["O", 0.7754, 0.3764, 0.884], ["O", 0.7787, 0.9196, 0.7802], ["O", 0.2602, 0.7421, 0.593]]}, "definitions": "The barrier for holes is the channel's valence edge less the insulator's, and that for electrons is the insulator's conduction edge less the channel's. By our own rule, the glass's valence edge passes over one filled level for every 20 anions, which in oxides usually puts it 0.2 to 0.7 eV under the highest, and with nitrogen can put it further. Its conduction edge passes over up to as many empty levels that are spread over fewer than ten atoms.", "run_times": ["r²SCAN and HSE06 on the channel's crystal in our DFT code (8 atoms): 227 s on 16 vCPUs (AMD EPYC).", "melt, quench and vibrations of the glass with PET-MAD, 6 runs (100 atoms): 856 to 1,541 s each on 4 vCPUs (AMD EPYC, Intel Xeon).", "r²SCAN relaxation of the glass in our DFT code, 6 runs (100 atoms): 119 to 404 s each on 16 vCPUs (AMD EPYC, Intel Xeon).", "levels of the glass in our DFT code, once with HSE06 and twice with dielectric-dependent PBE0, 6 runs (100 atoms): 365 to 754 s each on 16 vCPUs (AMD EPYC).", "melt and quench of the insulator on the channel with PET-MAD, 10 runs (220 atoms): 492 to 1,207 s each on 16 vCPUs (AMD EPYC, Intel Xeon).", "r²SCAN relaxation of the stack in our DFT code, 10 runs (220 atoms): 220 to 451 s each on 16 vCPUs (AMD EPYC)."]}